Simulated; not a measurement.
{"formula": "Sc2MgPt4Ga", "space_group": "R-3m", "property": "Bader charges", "method": {"name": "r²SCAN, with Bader's analysis of the density", "program": "our DFT code", "known_error": "In our tests on over 100 crystals, our DFT code's and VASP's mean charges of an element differed by 0.01 e in the median, and by about 0.3 e at most, in perchlorates, where our DFT code's match a calculation with all the electrons."}, "notes": ["Sites are numbered by element in the order of the structure's list, and are given only where an element's atoms differ by 0.05 e or more.", "A Bader charge is not an oxidation state: in a salt it's usually smaller, and in an alloy it also counts how the atoms share the space.", "Our own script averages the atoms' charges, and gives any maximum of the density on a bond between two like atoms of a non-metal or metalloid to those atoms.", "Electrons between the atoms, as in an electride, count as an atom's unless the density has a maximum there.", "The values leave out spin–orbit coupling."], "values": {"mean_charges_e": {"Sc": 1.69, "Mg": 1.62, "Pt": -1.4, "Ga": 0.62}, "charges_of_unlike_sites_e": {"Pt1": -1.28, "Pt2": -1.53}, "mean_basin_volumes_Å3": {"Sc": 9.5, "Mg": 5.3, "Pt": 23.5, "Ga": 12.5}}, "structure": {"cell": {"a": 4.524, "c": 22.153}, "sites": [["Sc", "6c", 0, 0, 0.2495], ["Mg", "3a", 0, 0, 0], ["Pt", "6c", 0, 0, 0.1259], ["Pt", "6c", 0, 0, 0.3766], ["Ga", "3b", 0, 0, 0.5]], "relaxed_in": "r²SCAN", "starting_structure": "a calculated one from the Alexandria database"}, "ground_state": {"method": "r²SCAN", "program": "our DFT code", "energy_above_hull_meV_per_atom": 57, "magnetic_order": "none"}, "run_times": {"this_property": ["Our DFT code, r²SCAN single point with Bader charges (8 atoms, 864 k-points): 37 s on 4 vCPUs (Intel Xeon)."]}}